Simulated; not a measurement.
{"formula": "TlCoZrSe3", "space_group": "P2_1/m", "property": "electric field gradients and quadrupole couplings", "method": {"name": "r²SCAN+rVV10", "program": "dft", "known_error": "In our tests on 74 crystals, none a known magnet or with a U, 83 quadrupole couplings lay typically 10% from the measured ones, but small ones can be far off, and in four salts with nearly degenerate d orbitals Fe's Mössbauer splittings were mostly 1.6 to 3 times too large."}, "notes": ["The gradients are for atoms at rest. Vzz is the tensor's principal value of largest size. A coupling is the size of eQVzz/h, for the isotope's tabulated quadrupole moment Q (Stone, IAEA, INDC(NDS)-0833, 2021). A site's number counts its element's sites in the structure's order.", "Spin–orbit coupling is left out, which can move the gradients at and beside Tl. In our tests it moved some heavy elements' by next to nothing, and Bi's in Bi₂Se₃ by over half.", "We haven't compared a gradient at Tl with measurement, so the known error doesn't cover it.", "The gradients are those of the magnetic state, whose order, uneven filling of the orbitals or slight distortion can give a site a gradient or an asymmetry that the structure's symmetry forbids. Where it makes a site's atoms differ, the largest is given. An NQR line leaves out the hyperfine field of that order, which would split it.", "The remaining notes are on the crystal's structure and ground state.", "r²SCAN's large moments can open a gap in a chalcogenide or pnictide of Fe, Co or Ni that is really a metal, as FeSe is, though a real gap may also be over twice as wide.", "r²SCAN+rVV10 can choose the wrong magnetic order, or give one to a crystal that really has none.", "r²SCAN puts the magnetic metals Cr, Fe and Co too low in energy beside many of their compounds, so this crystal's energy above the hull may be too high."], "caution": "Some of these results are doubtful; see the notes after them.", "structure": {"cell": {"a": 8.646, "b": 3.804, "c": 9.586, "beta": 111.7}, "sites": [["Tl", "2e", 0.2384, 0.25, 0.2554], ["Co", "2e", 0.0786, 0.25, 0.6079], ["Zr", "2e", 0.6969, 0.25, 0.1657], ["Se", "2e", 0.0984, 0.25, 0.8656], ["Se", "2e", 0.5376, 0.25, 0.8557], ["Se", "2e", 0.7786, 0.25, 0.458]], "relaxed_in": "r²SCAN+rVV10", "starting_structure": "a calculated one from the Alexandria database"}, "values": {"sites": {"Tl": {"Vzz_1e21_V_per_m2": 8.44, "asymmetry": 0.44}, "Co": {"Vzz_1e21_V_per_m2": 2.62, "asymmetry": 0.17, "Vzz_axis": "at 14° to its shortest bond (to Se)", "isotope": "59Co", "quadrupole_coupling_size_MHz": 26.6, "highest_NQR_line_MHz": 5.68}, "Zr": {"Vzz_1e21_V_per_m2": -2.3, "asymmetry": 0.14, "isotope": "91Zr", "quadrupole_coupling_size_MHz": 9.78, "highest_NQR_line_MHz": 2.92}, "Se1": {"Vzz_1e21_V_per_m2": 9.65, "asymmetry": 0.22}, "Se2": {"Vzz_1e21_V_per_m2": -4.01, "asymmetry": 0.82}, "Se3": {"Vzz_1e21_V_per_m2": -6.97, "asymmetry": 0.2}}}, "ground_state": {"method": "r²SCAN+rVV10", "program": "dft", "energy_above_hull_meV_per_atom": 5, "magnetic_order": "antiferromagnetic"}, "notes_on_the_results": {"notes": ["By Löwdin's projections, Co's d orbitals hold 7.72 electrons, and dxy + dx²−y² − (dxz + dyz)/2 − dz² is +0.12, with z along the axis of Vzz. These counts move charge from anions to cations, so they compare only between sites with like neighbours, and to about 0.03 electron. A positive imbalance makes Vzz more positive, but uneven p orbitals, which aren't counted, often outweigh it.", "Where the asymmetry is near 1, Vzz's sign and axis say little."]}, "run_times": {"this_property": ["r²SCAN+rVV10 single point with electric field gradients (24 atoms, 60 k-points, spin-polarised): 85 s on 16 vCPUs (Intel Xeon).", "r²SCAN+rVV10 single point (24 atoms, 60 k-points, spin-polarised): 2.5 min on 16 vCPUs (Intel Xeon).", "Together these used 62 vCPU-minutes."]}}